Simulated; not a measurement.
{"series": "Knocking atoms off bare Mo(110), then modified (added S: 3 in the cell, or 3.6 per nm²), along the normal", "what_changes": "the kicked atoms", "about": "These values are gathered from the members' own records, and the series may have further members that aren't given here. A pair of members is compared in the methods that have both. The methods disagree on it if two put it in opposite orders, each by more than any stated margin, and it's otherwise too close to tell if one is within that margin. Signs are counted likewise. A percentage is null where the mean size is within the margin. Agreement between methods doesn't show that they're right.", "quantities": [{"quantity": "the least kick that takes it off, in eV", "methods_and_checks": ["Molecular dynamics in r²SCAN in VASP, on few k-points, with each threshold found to within 3%. Where surfaces are compared, each has one site, chosen for its few bonds to the host, and beside a foreign atom if any is. It needn't be the easiest site. A group's atoms all get the same velocity, and the threshold for a recoil of just one of them could be quite different. A sample was searched again in other functionals. Three thresholds in r²SCAN were checked against electron-beam damage. A threshold's largest part is the energy to free an atom, which was checked by 24 elements' cohesive energies, without zero-point or spin–orbit terms. In r²SCAN those are a mean of 0.36 eV (6%) off, and the differences between elements 0.51 eV (25%), of which 94% have the right sign. The three thresholds meet the marks that were set beforehand, but those differences miss theirs, of 20%, so a comparison between elemental solids is rough."], "members": [{"member": "Mo from atom 35, with 11 bonds to Mo and S", "note": "It probably has to squeeze past another atom.", "r²SCAN": 7.69}, {"member": "S from atom 60, with 4 bonds to Mo", "r²SCAN": 6.87}]}, {"quantity": "the frozen removal energy, in eV", "methods_and_checks": ["In VASP, on few k-points. The energy to take the kicked atoms far away with every atom frozen, theirs and the slab's, as single points on the r²SCAN structure. The slab and the free atoms are each neutral, and each the lowest that a few starting spins led to. The other methods start from r²SCAN's electronic states, and only rVV10 has long-range dispersion. Nothing relaxes, so it's more than a desorption energy. It can't be measured."], "members": [{"member": "Mo from atom 35, with 11 bonds to Mo and S", "r²SCAN": 7.43, "r²SCAN+rVV10": 7.84, "PBEsol": 9.07, "RPBE": 7.13}, {"member": "S from atom 60, with 4 bonds to Mo", "r²SCAN": 6.59, "r²SCAN+rVV10": 6.79, "PBEsol": 7.01, "RPBE": 5.99}], "agreement": {"margin": 0.1, "all methods": {"on_each_member's_sign": {"agree": 2, "disagree": 0}, "on_each_pair's_order": {"agree": 1, "disagree": 0}}, "r²SCAN+rVV10 against r²SCAN": {"on_each_member's_sign": {"agree": 2, "disagree": 0}, "on_each_pair's_order": {"agree": 1, "disagree": 0}, "mean_difference": 0.305, "mean_absolute_difference_as_percent_of_the_mean_size": 4.4, "mean_absolute_difference_in_changes_between_members_as_percent_of_their_mean_size": 25.0}, "PBEsol against r²SCAN": {"on_each_member's_sign": {"agree": 2, "disagree": 0}, "on_each_pair's_order": {"agree": 1, "disagree": 0}, "mean_difference": 1.03, "mean_absolute_difference_as_percent_of_the_mean_size": 14.7, "mean_absolute_difference_in_changes_between_members_as_percent_of_their_mean_size": 145.2}, "RPBE against r²SCAN": {"on_each_member's_sign": {"agree": 2, "disagree": 0}, "on_each_pair's_order": {"agree": 1, "disagree": 0}, "mean_difference": -0.45, "mean_absolute_difference_as_percent_of_the_mean_size": 6.4, "mean_absolute_difference_in_changes_between_members_as_percent_of_their_mean_size": 35.7}}}]}